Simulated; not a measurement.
{"formula": "CaMnBi2", "space_group": "P4/nmm", "property": "relaxed structure and formation energy", "method": {"name": "r²SCAN+rVV10", "program": "dft", "known_error": "On compounds with a large volume per atom in our tests, it missed measured formation enthalpies by 0.06 eV per atom and volumes by 1.7% on average. Its competing phases and elements may have used one too. Put on one zero, their energies agreed within 0.13 meV per atom in nine of ten, but about one magnetic run in fifty ended in another state."}, "notes": ["The hull is built from a list of measured and predicted phases of these elements, in the same method. Most of those were relaxed by a learned potential and then loosely by DFT, which in a few left the potential's cell as it was.", "In our tests the cohesive energies of 22 transition metals missed by 0.4 eV per atom on average, and a compound carries its elements' errors in proportion.", "Without spin–orbit coupling, which lowers free atoms of Tl, Pb, Bi and Po, the cohesive energy is too high.", "The states at the Fermi level are averaged over about 0.1 eV.", "A label such as Bi1 counts that element's sites, in the structure's order.", "r²SCAN+rVV10 can give a metal moments that are too large, or that the real one lacks, and can choose the wrong order."], "values": {"formation_energy_eV_per_atom": -0.518, "energy_above_hull_meV_per_atom": 0, "cohesive_energy_eV_per_atom": 3.21, "band_gap_eV": 0.0, "states_at_fermi_level_per_eV_per_atom": 0.23, "unenhanced_sommerfeld_coefficient_mJ_per_K2_per_mol_of_atoms": 0.54, "density_g_per_cm3": 7.71, "volume_Å3_per_atom": 27.62, "magnetic_order": "antiferromagnetic", "kind_of_order_is_decided_in_this_method": true, "net_moment_μB_per_formula_unit": 0.0, "formation_energy_with_spin_orbit_eV_per_atom": -0.497, "band_gap_with_spin_orbit_eV": 0.0, "states_at_fermi_level_with_spin_orbit_per_eV_per_atom": null, "dimensions_of_bonding": 3, "is_polar": false, "nearest_neighbours_Å": {"Mn–Bi": 2.85, "Bi–Bi": 3.16, "Ca–Bi": 3.39}, "neighbours": {"Ca": "8 Bi at 3.39 Å and 4 Mn at 3.73 Å [distorted cuboctahedron]", "Mn": "4 Bi at 2.85 Å, 4 Mn at 3.16 Å and 4 Ca at 3.73 Å", "Bi1": "4 Bi at 3.16 Å and 4 Ca at 3.39 Å", "Bi2": "4 Mn at 2.85 Å and 4 Ca at 3.39 Å"}, "lowest_mixture_of_other_formulas": [{"formula": "MnBi", "space_group": "P6_3/mmc", "share_of_atoms": 0.429, "formation_energy_eV_per_atom": -0.05, "structure_is_from": "the Materials Project"}, {"formula": "Ca21Mn4Bi18", "space_group": "C2/c", "share_of_atoms": 0.384, "formation_energy_eV_per_atom": -0.944}, {"formula": "CaBi2", "space_group": "Cmcm", "share_of_atoms": 0.188, "formation_energy_eV_per_atom": -0.641, "structure_is_from": "the Materials Project"}], "energy_above_that_mixture_meV_per_atom": -14}, "measured": ["Measured at an unlisted temperature: a = 4.500 Å and c = 11.080 Å (Zeitschrift für Naturforschung B 35, 1, 1980; COD 7221108). The relaxed volume is 1.5% smaller. In the measured cell, the relaxed fractional coordinates put every atom within 0.08 Å of its measured place.", "The measured magnetic order is antiferromagnetic, with Néel-type layers stacked ferromagnetically along c, at 10 K, by neutron diffraction, on a powder (Guo et al., arXiv:1311.0308, 2013).", "The measured ordered moment of its Mn atoms is 3.73 μB, at 10 K, by neutron diffraction, on a powder (Guo et al., arXiv:1311.0308, 2013).", "The measured Néel temperature is 264 K, by neutron diffraction, on a single crystal (Rahn et al., Physical Review B, 2017).", "The measured direction of the moments is along c, by neutron diffraction, on a powder (quoted by Rahn et al., Physical Review B, 2017).", "A real order can be non-collinear, or repeat over a longer distance than any of the few arrangements that are calculated.", "An ordered moment that is measured by neutrons includes the orbital part, and in an antiferromagnet is lowered by zero-point fluctuations of the spins, while a calculated one is the spin within a sphere.", "Measured: Sommerfeld coefficient 1.7 mJ/(K²·mol of atoms) (relaxation calorimetry).", "Measured: band gap 0 eV (a metal, no gap).", "Measured: volume 28.05 Å³/atom (diffraction)."], "structure": {"origin_choice": 2, "cell": {"a": 4.472, "c": 11.052}, "sites": [["Ca", "2c", 0.25, 0.25, 0.2696], ["Mn", "2a", 0.75, 0.25, 0], ["Bi", "2b", 0.75, 0.25, 0.5], ["Bi", "2c", 0.25, 0.25, 0.8404]], "relaxed_in": "r²SCAN+rVV10", "before_relaxation": {"source": "a measured one from the Crystallography Open Database", "space_group": "P4/nmm", "origin_choice": 2, "cell": {"a": 4.5, "c": 11.08}, "sites": [["Ca", "2c", 0.25, 0.25, 0.276], ["Mn", "2a", 0.75, 0.25, 0], ["Bi", "2b", 0.75, 0.25, 0.5], ["Bi", "2c", 0.25, 0.25, 0.8385]]}}, "notes_on_the_results": {"notes": ["DFT reaches this structure both by itself and after a learned potential has taken the relaxation's first steps. No distortion of lower symmetry was looked for, except any that an order of spins or orbitals brings, so the crystal may be unstable against one.", "The values with spin–orbit coupling rest on a further run, with no atom moved and the spins started along c. All the others leave it out. In our tests on four compounds of Pb, formation energies lay 0.12 eV per atom below measured enthalpies on average without the coupling, and 0.03 below with it. Its states at the Fermi level have no value with spin–orbit coupling, since the further runs, on their own k-points, don't agree well enough with the ground state.", "The formation energy is relative to fcc Ca, antiferromagnetic δ-Mn (lower in r²SCAN+rVV10 than its usual form) and rhombohedral Bi.", "No other structure of this formula was found to lie lower.", "The relaxed crystal is itself among the listed phases, one from the Materials Project, and the Materials Project or the COD lists a sample in its space group.", "It has no gap, as the valence and conduction bands overlap, by at least 0.27 eV.", "With spin–orbit coupling it has no gap, as the valence and conduction bands overlap by at least 0.11 eV. Without it there is none, as they overlap by at least 0.27 eV. The two overlaps come from different k-points, so a change in them needn't all be the coupling's."]}, "run_times": {"relaxation_and_ground_state": ["r²SCAN+rVV10 single point, 8 runs (8 atoms, spin-polarised): from 7 s (75 k-points) to 43 s (196 k-points, light settings) on 4 vCPUs, summing to 2.7 min.", "r²SCAN+rVV10 single point, 7 runs (spin-polarised): from 6 s (16 atoms, 98 k-points, light settings) to 11 s (8 atoms, 384 k-points) on 16 vCPUs, summing to 60 s.", "r²SCAN+rVV10 relaxation (8 atoms, 192 k-points, spin-polarised, 6 steps): 40 s on 4 vCPUs (Intel Xeon 6975P-C).", "r²SCAN+rVV10 relaxation, 2 runs (8 atoms, spin-polarised): 10 s (72 k-points, 4 steps) and 27 s (196 k-points, 6 steps) on 16 vCPUs (AMD EPYC).", "r²SCAN+rVV10 single point with band energies, 4 runs (8 atoms, 384 k-points, spin-polarised): from 20 s (bands at 22 k-points) to 40 s (bands at 334 k-points) on 16 vCPUs (AMD EPYC), summing to 1.9 min.", "r²SCAN+rVV10 single point with density of states (8 atoms, 147 k-points, 1,176-point k-mesh for the density of states, spin-polarised): 95 s on 16 vCPUs (AMD EPYC).", "r²SCAN+rVV10+SOC single point with density of states (8 atoms, 147 k-points, 1,176-point k-mesh for the density of states): 1.9 min on 16 vCPUs (AMD EPYC).", "r²SCAN+rVV10+SOC single point with band energies (8 atoms, 147 k-points, bands at 12 k-points): 71 s on 16 vCPUs (AMD EPYC).", "Together these used 2.4 vCPU-hours."]}}